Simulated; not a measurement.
{"formula": "Li2Sr2PuN4", "space_group": "C2/m", "property": "band gap", "method": {"name": "HSE06, without phonons or spin–orbit coupling", "program": "dft", "known_error": "We have no test on such magnets, and in our tests on four magnetic dioxides of actinides HSE06 missed the measured gap by 0.3 eV on average."}, "notes": ["Whether the gap is direct is judged in the zone of the magnetic cell, which is twice as large as the crystal's primitive cell and folds its bands.", "Spin–orbit coupling, which is left out, splits a partly filled f shell, and may change this gap markedly.", "The remaining notes are on the crystal's structure and ground state.", "A partly filled 5f shell has several states in r²SCAN, and a calculation can end in one that is up to 0.1 eV per atom above the lowest, with another gap and another ranking of the magnetic orders.", "r²SCAN puts the filled 5f levels of plutonium too high and the empty ones too low, so the real gap may be much wider than r²SCAN's.", "r²SCAN can choose the wrong magnetic order, or give one to a crystal that really has none."], "caution": "The crystal's structure or ground state is in some doubt; see the notes after the results.", "structure": {"cell": {"a": 12.129, "b": 3.457, "c": 6.181, "beta": 112.63}, "sites": [["Li", "4i", 0.32, 0, 0.0125], ["Sr", "4i", 0.1401, 0, 0.5727], ["Pu", "2a", 0, 0, 0], ["N", "4i", 0.1878, 0, 0.1671], ["N", "4i", 0.4854, 0, 0.2291]], "relaxed_in": "r²SCAN", "starting_structure": "a calculated one from the Alexandria database"}, "values": {"band_gap_eV": 1.56, "gap_type": "indirect", "least_direct_gap_eV": 1.72, "band_gap_with_spin_orbit_eV": null}, "ground_state": {"method": "r²SCAN", "program": "dft", "energy_above_hull_meV_per_atom": 52, "band_gap_eV": 0.38, "band_gap_with_spin_orbit_eV": 0.39, "magnetic_order": "antiferromagnetic"}, "notes_on_the_results": {"notes": ["HSE06 with spin–orbit coupling isn't set up here for magnets. The change that the coupling makes in r²SCAN would leave a gap of 1.57 eV, but what it does to this partly filled shell there needn't hold in HSE06.", "The remaining notes are on the crystal's structure and ground state.", "The ground state's moments on plutonium are the spins alone, without the orbital moments that spin–orbit coupling brings. The real moments on plutonium, and their order, may be quite different, or they may vanish."]}, "run_times": {"this_property": ["HSE06 single point with band energies (18 atoms, 36 k-points, bands at 7 k-points, spin-polarised): 5.5 min on 16 vCPUs (Intel Xeon).", "PBEsol+U single point, 6 runs (18 atoms, 24 k-points, spin-polarised): 20 s to 5.3 min each on 4 vCPUs (Intel Xeon), summing to 7.8 min.", "PBEsol+U single point (18 atoms, 24 k-points, spin-polarised): 69 s on 16 vCPUs (Intel Xeon).", "PBEsol+U search for the lowest filling of the orbitals (18 atoms, 24 k-points, spin-polarised, light settings): 5.0 min on 4 vCPUs (Intel Xeon).", "HSE06 single point (18 atoms, 36 k-points, spin-polarised): 3.9 min on 16 vCPUs (Intel Xeon).", "Together these used 3.7 vCPU-hours."]}}